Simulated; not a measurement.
{"formula": "RbPbTiCl6", "space_group": "P1", "property": "magnetic ordering temperature, exchange couplings and magnons", "method": {"name": "r²SCAN+U+rVV10 (U = 1.4 eV on Ti) fit to collinear orders' energies, with a classical Monte Carlo", "program": "The DFT code and UppASD 6.0.2", "known_error": "On oxides and fluorides with a U it was mostly too low, and came within a quarter of the measured ordering temperature for 7 of 9 in our first test but only 1 of 11 in a second, where it gave 0.1 to 2 times the measured one, and it was far too high for a ferromagnetic iodide."}, "notes": ["These values belong to the calculated collinear order, which may well not be the real one, and another order would have others.", "The couplings are from the energies of collinear orders, with the relaxed crystal held. 20 runs were made, in cells of up to 36 atoms. The k-meshes have 12 to 24 points.", "The model leaves out anisotropy, which can hold a collinear order against a small gain.", "The Curie–Weiss temperature is much rougher than an ordering temperature, and can have the wrong sign where couplings compete.", "A coupling's neighbours are the number of such pairs that an atom of its first site has, on average.", "With the same couplings, quantum spins S would have mean-field and Curie–Weiss temperatures (S + 1)/S times as large as these classical ones.", "With a U the couplings and magnons may still be too strong. Classical spins order too low, which can hide that in the temperature.", "The values leave out spin–orbit coupling.", "The remaining notes are on the crystal's structure and ground state.", "In our tests on five chlorides and bromides, the gap in r²SCAN with a U was up to 1.5 eV too narrow.", "r²SCAN+U+rVV10 can choose the wrong magnetic order, or give one to a crystal that really has none.", "A U can give moments to a compound with one d electron that really has none, as it does the metal SrVO₃, and VO₂, whose ions really pair.", "With a U, an order of the d orbitals can distort a crystal far more than it really does."], "caution": "Some of these results are doubtful; see the notes after them.", "structure": {"cell": {"a": 5.725, "b": 6.875, "c": 6.901, "alpha": 61.01, "beta": 89.94, "gamma": 89.64}, "sites": [["Rb", "1a", 0, 0, 0], ["Pb", "1a", 0.3948, 0.3238, 0.3323], ["Ti", "1a", 0.2973, 0.6674, 0.6634], ["Cl", "1a", 0.0474, 0.5447, 0.4595], ["Cl", "1a", 0.0496, 0.0054, 0.5366], ["Cl", "1a", 0.0506, 0.4625, 0.9992], ["Cl", "1a", 0.5176, 0.3284, 0.7564], ["Cl", "1a", 0.5203, 0.9004, 0.3305], ["Cl", "1a", 0.5222, 0.7632, 0.8915]], "relaxed_in": "r²SCAN+U+rVV10 (U = 1.4 eV on Ti)", "starting_structure": "a calculated one from the Alexandria database"}, "values": {"curie_temperature_K": null, "mean_field_temperature_K": null, "curie_weiss_temperature_K": -0.26, "model_keeps_the_order": false, "magnon_bandwidth_meV": null, "mean_spins_with_what_they_induce_μB": {"Ti": 1.0}, "chief_couplings": [{"pair": "Ti–Ti", "distance_Å": 5.72, "neighbours": 2, "J_meV": 0.07}, {"pair": "Ti–Ti", "distance_Å": 6.88, "neighbours": 2, "J_meV": 0.03}, {"pair": "Ti–Ti", "distance_Å": 6.9, "neighbours": 2, "J_meV": 0.01}, {"pair": "Ti–Ti", "distance_Å": 6.99, "neighbours": 2, "J_meV": -0.14}]}, "ground_state": {"method": "r²SCAN+U+rVV10", "program": "dft", "energy_above_hull_meV_per_atom": 23, "magnetic_order": "ferromagnetic", "kind_of_order_is_decided_in_this_method": false}, "notes_on_the_results": {"notes": ["They are fitted to E = −Σ J e·e over pairs of unit vectors, so a positive J favours parallel spins. There are 7 couplings, out to 9.0 Å, which take in those of longer bonds. Of the couplings, 3 are too small to tell from none, and taken as none. The fit has no separate term for one bond within that reach, at 8.97 Å, so its coupling is either missing or taken in by others. The fit misses the energies by 0.01 meV per spin, where those energies span 0.47 meV per spin. One of the orders lies 0.26 meV per spin below the calculated order.", "All of one atom's couplings add up to: Ti −0.07 meV.", "Cooled in UppASD, the model ends in another collinear order, 0.26 meV per spin below this order. In that state the Ti–Ti pairs at 6.90 Å that are parallel in this order have a mean cosine of −1.00, and the Ti–Ti pairs at 6.99 Å that are parallel in this order have a mean cosine of −1.00.", "In a classical Monte Carlo (UppASD) the cooled state orders at 1.1 K, against 1.8 K in mean field. Since that state isn't the collinear order that was calculated, neither of its temperatures is given as a value.", "The remaining notes are on the crystal's structure and ground state.", "The crystal's relaxation moved far from the starting structure.", "The crystal's relaxation began in space group P312 with 9 atoms in the primitive cell, and didn't keep that symmetry.", "The magnetic order is undecided, since the lowest states are too close to rank with confidence.", "The gap depends on the order: in r²SCAN+U+rVV10 and on the same k-points, another state, with opposed spins and no net moment, has a gap that is 0.06 eV wider."]}, "run_times": {"this_property": ["r²SCAN+U+rVV10 single point, 20 runs (spin-polarised): from 12 s (18 atoms, 24 k-points) to 53 s (36 atoms, 12 k-points) on 16 vCPUs (Intel Xeon), summing to 7.9 min.", "UppASD, classical Heisenberg Monte Carlo temperature scan with the model's ground state (1 spin and 4 couplings per cell, supercells of some thousands of spins): 34 s on 16 vCPUs (AMD EPYC).", "Together these used 2.2 vCPU-hours."]}}